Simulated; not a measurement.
{"formula": "Ba3Ge2Te6", "space_group": "I4/mmm", "property": "plasma frequency and Fermi velocity", "method": {"name": "r²SCAN+rVV10", "program": "The DFT code and BoltzTraP2 26.3.1", "known_error": "In our tests on 28 metals, its plasma frequencies missed the measured ones by 13% in the median and were mostly too high, most of all in the magnets Fe and FeSn, at 1.7 and 2.6 times the measured."}, "notes": ["BoltzTraP2 interpolated the bands from 157 irreducible k-points. The sums over the Fermi surface are at 300 K, without spin–orbit coupling. The plasma frequency is Drude's, unscreened. All electrons are taken to have one mean free path λ, which isn't calculated. Correlations that make electrons heavier are left out."], "structure": {"cell": {"a": 5.436, "c": 27.625}, "sites": [["Ba", "2a", 0, 0, 0], ["Ba", "4e", 0, 0, 0.1722], ["Ge", "4e", 0, 0, 0.3929], ["Te", "4e", 0, 0, 0.2985], ["Te", "8g", 0, 0.5, 0.0836]], "relaxed_in": "r²SCAN+rVV10", "starting_structure": "a calculated one from the Alexandria database"}, "values": {"plasma_frequency_eV": 3.24, "rms_fermi_velocity_1e5_m_per_s": 7.93, "resistivity_times_mean_free_path_1e-16_ohm_m2": 41.3, "lowest_plasma_frequency_eV": 0.54, "highest_plasma_frequency_eV": 3.94, "resistivity_times_mean_free_path_along_best_axis_1e-16_ohm_m2": 27.8, "resistivity_times_mean_free_path_along_worst_axis_1e-16_ohm_m2": null}, "ground_state": {"method": "r²SCAN+rVV10", "program": "dft", "energy_above_hull_meV_per_atom": 125, "magnetic_order": "none"}, "notes_on_the_results": {"notes": ["The plasma frequency is 3.94 eV in the ab plane and 0.54 along c, with a root mean square of 3.24. On their own k-mesh, these sums have 0.24 states per eV and atom at the Fermi level.", "The resistivity times λ is 27.8 × 10⁻¹⁶ Ω m² in the ab plane and 1600 along c, with a harmonic mean of 41.3. A product of over 999 isn't given as a value, since it is only rough, and the k-mesh's noise can make it far too low."]}, "run_times": {"this_property": ["r²SCAN+rVV10 single point with band energies, 5 runs (11 atoms, 100 k-points): from 11 s (bands at 30 k-points) to 30 s (bands at 320 k-points) on 16 vCPUs (AMD EPYC), summing to 94 s.", "BoltzTraP2, band interpolation and Boltzmann transport, 3 runs (11 atoms): from 4 s (5 bands, 30 irreducible k-points) to 4 s (6 bands, 157 irreducible k-points) on 4 vCPUs (AMD EPYC), summing to 12 s.", "Together these used 26 vCPU-minutes."]}}